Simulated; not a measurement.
{"formula": "Rh2BiSb", "space_group": "P-6m2", "property": "optical response and colour of a metal", "method": {"name": "r²SCAN", "program": "dft", "known_error": "In our tests on 21 metals, its reflectance near 633 nm missed the measured one by 4 percentage points in the median, but by 19 to 28 in copper, TiN and AuAl₂, and in an earlier test by 38 in VN."}, "notes": ["The spectrum is that of independent particles, without local fields or spin–orbit coupling. The free electrons' damping isn't calculated, but taken as 0.1 eV. The transitions between bands are smeared by 0.1 eV, and their lifetimes, which would smooth peaks and dips, are left out.", "A reflectance is a flat surface's at normal incidence, and the colour is that of its mirror reflection in daylight. They and ε are means over polarisations. The film is free-standing and has that mean ε, and the sunlight is AM1.5G. The sphere is far smaller than the wavelength, and a value for a range is a mean over photon energy. The dip is the lowest clear local minimum from 390 to 750 nm, and its place is only rough.", "The lowest plasmon is taken as the first energy at which ε₁ rises through zero with an ε₂ under 2, or under 5 if that zero is sharp. The strongest peak of energy loss can lie far higher. Over 8 eV ε₁ often grazes zero, so the plasmon can be many eV wide, and another zero could have counted. Its energy hasn't been tested against measurement."], "caution": "The crystal's structure or ground state is in some doubt; see the notes after the results.", "structure": {"cell": {"a": 4.049, "c": 5.659}, "sites": [["Rh", "2g", 0, 0, 0.2577], ["Bi", "1c", "1/3", "2/3", 0], ["Sb", "1f", "2/3", "1/3", 0.5]], "relaxed_in": "r²SCAN", "starting_structure": "a calculated one, made by putting other elements into a structure from the Materials Project or the Crystallography Open Database and relaxing it with the learned potential PET-OMat"}, "values": {"unscreened_plasma_energy_of_free_electrons_eV": 6.24, "least_unscreened_plasma_energy_over_polarisations_eV": 5.33, "polarisation_of_plasmon_and_onset": "across c", "lowest_plasmon_eV": 17.1, "interband_onset_eV": null, "reflectance_percent": {"450 nm": 40, "550 nm": 51, "633 nm": 59, "650 nm": 61}, "permittivity_at_633_nm": {"ε1": -6.5, "ε2": 12}, "dip_in_reflectance": {"wavelength_nm": 390, "reflectance_percent": 36}, "interband_ε2": {"0.5 eV": 22, "0.75 eV": 26, "1 eV": 33, "1.25 eV": 25, "1.5 eV": 21, "2 eV": 11, "3 eV": 8.8, "5 eV": 9.9}, "plasmonic_quality_−ε1/ε2_at_633_nm": 0.56, "colour_CIELAB": {"L*": 77, "a*": 1, "b*": 12, "C*": 12}, "sunlight_absorbed_by_an_opaque_piece_percent": 38, "daylight_through_a_10_nm_film_percent": 36, "width_of_hyperbolic_range_eV": 0.0, "absorption_of_a_small_sphere_in_water_um2_per_um3": {"400 to 700 nm": 21, "700 to 1350 nm": 5.3}, "mean_interband_ε2_from_800_to_2500_nm": 26}, "ground_state": {"method": "r²SCAN", "program": "dft", "energy_above_hull_meV_per_atom": 21, "magnetic_order": "none"}, "notes_on_the_results": {"notes": ["The free electrons' plasma energy is 6.24 eV (6.7 across c and 5.3 along c). The plasmon is given for light polarised across c, where the crystal conducts best. That polarisation's ε₁ first rises through zero at 2.86 eV, but with an ε₂ of 9.1 that is too damped to count as a plasmon. The lowest zero that is sharp, or has little loss, is the plasmon at 17.10 eV.", "Up to 8 eV, the mean ε₂ of the transitions between bands has local peaks of 35 at 1.0 eV and 14 at 4.1 eV. For light polarised across c, the ε₂ of the transitions between bands is already over 1 at 0.3 eV, the lowest energy that is looked at, so no onset is given. A clear window, in which it stays under 1 just above the plasmon, is looked for only where the plasmon lies under 5 eV.", "At 633 nm, by axis, ε is −9.3 + 12i across c and −1.1 + 11i along c. Depending on the polarisation, it reflects 65% across c and 46% along c, a contrast of 19 points.", "Between 0.5 and 5 eV, a small sphere of it in water absorbs with its most prominent peak at 2.69 eV, where its cross-section for each volume is 26 μm² per μm³ and ε is −1.5 + 9.4i for the polarisation that absorbs most. By 5 eV that cross-section has risen further, to 55. The sphere's plasmon needs ε₁ near −3.5 and a small ε₂.", "From 2.02 eV to 2.85 eV, ε₁ is negative for one polarisation and positive for another, and that is the widest of several such stretches. But to count as hyperbolic it has to be larger in size than ε₂ in both, and no such range is 0.05 eV wide. Within that stretch it comes nearest at 2.53 eV, where ε is −3.0 + 10i across c and 2.4 + 8.0i along c.", "The remaining notes are on the crystal's structure and ground state.", "The crystal lies 21 meV per atom above another structure of this formula, one from our own calculations in space group P2_1/m."]}, "run_times": {"this_property": ["r²SCAN single point with independent-particle optics (4 atoms, 968 k-points, 68 bands, k·p interpolation between the k-points): 33 s on 4 vCPUs (AMD EPYC)."]}}